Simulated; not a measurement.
{"formula": "AuIn7", "space_group": "Fm-3m", "property": "relaxed structure and formation energy", "method": {"name": "r²SCAN", "program": "dft", "known_error": "On alloys and other crystals with few anions or none in our tests, it missed measured formation enthalpies by 0.05 eV per atom and volumes by 1.5% on average. Its competing phases and elements may have used any of our builds. Put on one zero, their energies agreed within 0.13 meV per atom in nine of ten, but about one magnetic run in fifty ended in another state."}, "notes": ["A learned potential took the relaxation's first steps, and DFT finished it. No distortion of lower symmetry was looked for, except any that an order of spins or orbitals brings, so the crystal may be unstable against one.", "The values with spin–orbit coupling rest on a further run, with no atom moved. All the others leave it out.", "The hull is built from a list of measured and predicted phases of these elements, in the same method. Most of those were relaxed by a learned potential and then loosely by DFT, which in a few left the potential's cell as it was.", "In our tests the cohesive energies of 22 transition metals missed by 0.4 eV per atom on average, and a compound carries its elements' errors in proportion.", "The states at the Fermi level are averaged over about 0.1 eV.", "A label such as In1 counts that element's sites, in the structure's order.", "The formation energy is relative to fcc Au and tetragonal In.", "Our list of phases has no other structure of this formula, so none was compared."], "structure": {"cell": {"a": 9.246}, "sites": [["Au", "4a", 0, 0, 0], ["In", "4b", 0.5, 0.5, 0.5], ["In", "24d", 0, 0.25, 0.25]], "relaxed_in": "r²SCAN", "before_relaxation": {"source": "a calculated one from the Alexandria database", "space_group": "Fm-3m", "cell": {"a": 9.342}, "sites": [["Au", "4a", 0, 0, 0], ["In", "4b", 0.5, 0.5, 0.5], ["In", "24d", 0, 0.25, 0.25]]}}, "values": {"formation_energy_eV_per_atom": 0.004, "energy_above_hull_meV_per_atom": 121, "cohesive_energy_eV_per_atom": 2.52, "band_gap_eV": 0.0, "states_at_fermi_level_per_eV_per_atom": 0.37, "unenhanced_sommerfeld_coefficient_mJ_per_K2_per_mol_of_atoms": 0.88, "density_g_per_cm3": 8.41, "volume_Å3_per_atom": 24.7, "magnetic_order": "none", "formation_energy_with_spin_orbit_eV_per_atom": 0.01, "band_gap_with_spin_orbit_eV": 0.0, "states_at_fermi_level_with_spin_orbit_per_eV_per_atom": 0.37, "dimensions_of_bonding": 3, "is_polar": false, "nearest_neighbours_Å": {"Au–In": 3.27, "In–In": 3.27}, "neighbours": {"Au": "12 In at 3.27 Å [cuboctahedron]", "In1": "12 In at 3.27 Å [cuboctahedron]", "In2": "2 Au at 3.27 Å and 10 In at 3.27 Å [cuboctahedron]"}, "lowest_mixture_of_other_formulas": [{"formula": "In", "share_of_atoms": 0.625}, {"formula": "AuIn2", "space_group": "Fm-3m", "share_of_atoms": 0.375, "formation_energy_eV_per_atom": -0.312, "structure_is_from": "the Materials Project"}], "energy_above_that_mixture_meV_per_atom": 121}, "notes_on_the_results": {"notes": ["No moments survive from a start with parallel spins."]}, "run_times": {"relaxation_and_ground_state": ["The learned potential PET-MAD, first guess at the structure, which DFT may not use (8 atoms): 14 s on 4 vCPUs (Intel Xeon).", "r²SCAN single point, 3 runs (8 atoms): from 4 s (6×6×6 k-mesh, light settings) to 9 s (4×4×4 k-mesh, spin-polarised) on 4 vCPUs, summing to 20 s.", "r²SCAN relaxation, 2 runs (8 atoms, 5 steps): 7 s (6×6×6 k-mesh) and 22 s (432 k-points) on 4 vCPUs.", "r²SCAN single point with band energies (8 atoms, 6×6×6 k-mesh, bands at 45 k-points): 12 s on 4 vCPUs (Intel Xeon Platinum 8488C).", "r²SCAN single point with density of states (8 atoms, 5×5×5 k-mesh, 10×10×10 k-mesh for the density of states): 15 s on 4 vCPUs (Intel Xeon Platinum 8375C).", "r²SCAN+SOC single point with density of states (8 atoms, 5×5×5 k-mesh, 10×10×10 k-mesh for the density of states): 20 s on 4 vCPUs (AMD EPYC 9R45).", "Together these used 7.3 vCPU-minutes."]}}